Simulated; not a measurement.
{"formula": "Sm2S3", "space_group": "Pnma", "property": "electronic permittivity and Born charges", "method": {"name": "HSE06 perturbation theory, with the ions held, on the structure from r²SCAN", "program": "our DFT code", "known_error": "In our tests of HSE06 on 19 crystals without moments, the electronic permittivity was typically 2% from the measured one, and at worst 35% too low, but no tested crystal had 4f in the core."}, "notes": ["The indices and the reflectance, at normal incidence, hold well below the gap and above the vibrations, and the polarisability is by Clausius and Mossotti's relation. A single permittivity is a mean over directions, and the single index and the reflectance follow from the mean electronic permittivity. The principal indices are listed lowest first, and the birefringence is their spread.", "Tensors have x along a and y in the plane of a and b, and a Born tensor is that of the atom at its site's listed position, with a row for each direction of the field. An element's sites are numbered in the structure's order.", "The structure's stability wasn't tested in HSE06.", "The remaining notes are on the crystal's structure and ground state.", "Sm is calculated as trivalent, with its 4f electrons held in the core, so their moment and levels are left out. Its PAW file is pslibrary's, regenerated with an added f projector that was set by agreement with VASP.", "Sm's empty 4f level may really lie below the conduction band, and narrow the gap."], "caution": "Some of these results are doubtful; see the notes after them.", "structure": {"cell": {"a": 7.426, "b": 3.986, "c": 15.479}, "sites": [["Sm", "4c", 0.143, 0.25, 0.2043], ["Sm", "4c", 0.2652, 0.25, 0.9565], ["S", "4c", 0.0099, 0.25, 0.3916], ["S", "4c", 0.1482, 0.25, 0.7813], ["S", "4c", 0.3749, 0.25, 0.5675]], "relaxed_in": "r²SCAN", "starting_structure": "a calculated one from the Materials Project"}, "values": {"electronic_permittivity": 6.85, "refractive_index": 2.62, "principal_refractive_indices": [2.601, 2.612, 2.637], "birefringence": 0.036, "reflectance_below_the_gap": 0.2, "electronic_polarisability_Å3_per_formula_unit": 18.1, "electronic_permittivity_tensor": [[6.76, 0, 0], [0, 6.82, 0], [0, 0, 6.95]], "born_charges_e": [{"site": "Sm1", "mean": 4.07, "tensor": [[3.73, 0, -0.02], [0, 4.56, 0], [-0.17, 0, 3.93]]}, {"site": "Sm2", "mean": 3.88, "tensor": [[3.85, 0, 0.08], [0, 3.79, 0], [-0.25, 0, 4.0]]}, {"site": "S1", "mean": -2.67, "tensor": [[-2.86, 0, 0.03], [0, -2.21, 0], [-0.3, 0, -2.93]]}, {"site": "S2", "mean": -2.65, "tensor": [[-2.59, 0, 0.31], [0, -3.12, 0], [0.32, 0, -2.22]]}, {"site": "S3", "mean": -2.64, "tensor": [[-2.13, 0, -0.25], [0, -3.01, 0], [-0.32, 0, -2.78]]}]}, "ground_state": {"method": "r²SCAN", "program": "our DFT code", "energy_above_hull_meV_per_atom": 0, "magnetic_order_without_4f_moments": "none"}, "notes_on_the_results": {"notes": ["The field's k-mesh was a little too coarse. So HSE06's response is corrected by two thirds of the change that r²SCAN shows from that mesh to a converged one, since HSE06's electronic permittivity changed by about that share in our tests. Uncorrected, the mean electronic permittivity is 6.67.", "Where the gap without exact exchange is narrow or closed, as it is here, HSE06's electronic permittivity can be far off.", "The remaining notes are on the crystal's structure and ground state.", "Learned potentials relaxed some other structures of this formula and put them higher, and DFT didn't calculate them, so one may still be lower.", "At its size, the gap in r²SCAN is typically 20 to 40% too narrow, by our tests, and can be under half the real one."]}, "run_times": {"this_property": ["Our DFT code, HSE06 single point (20 atoms, 16 k-points): 2.1 min on 16 vCPUs (Intel Xeon).", "Our DFT code, HSE06 DFPT permittivity and Born charges with their ground state (20 atoms, 16 k-points): 20 min on 32 vCPUs (Intel Xeon).", "Our DFT code, r²SCAN DFPT permittivity and Born charges with their ground state, 2 runs (20 atoms): 2.4 min (16 k-points) and 3.6 min (48 k-points, 288-point k-mesh for the field's response in a reduced basis) on 16 vCPUs.", "Together these used 13 vCPU-hours."]}}